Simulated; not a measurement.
{"formula": "TaWSi", "space_group": "Pnma", "property": "Bader charges", "method": {"name": "r²SCAN, with Bader's analysis of the density", "program": "our DFT code", "known_error": "In our tests on over 100 crystals, our DFT code's and VASP's mean charges of an element differed by 0.01 e in the median, and by about 0.3 e at most, in perchlorates, where our DFT code's match a calculation with all the electrons."}, "notes": ["A Bader charge is not an oxidation state: in a salt it's usually smaller, and in an alloy it also counts how the atoms share the space.", "Our own script averages the atoms' charges, and gives any maximum of the density on a bond between two like atoms of a non-metal or metalloid to those atoms.", "Electrons between the atoms, as in an electride, count as an atom's unless the density has a maximum there.", "The values leave out spin–orbit coupling."], "caution": "The crystal's structure or ground state is in some doubt; see the notes after the results.", "values": {"mean_charges_e": {"Ta": 1.04, "W": -0.09, "Si": -0.95}, "mean_basin_volumes_Å3": {"Ta": 14.5, "W": 16.6, "Si": 15.0}}, "structure": {"cell": {"a": 6.755, "b": 3.398, "c": 8.045}, "sites": [["Ta", "4c", 0.0378, 0.25, 0.162], ["W", "4c", 0.1401, 0.25, 0.5618], ["Si", "4c", 0.2565, 0.25, 0.8572]], "relaxed_in": "r²SCAN", "starting_structure": "a calculated one from the Alexandria database"}, "ground_state": {"method": "r²SCAN", "program": "our DFT code", "energy_above_hull_meV_per_atom": 62, "magnetic_order": "none"}, "notes_on_the_results": {"notes": ["The remaining notes are on the crystal's structure and ground state.", "The crystal lies 62 meV per atom above another structure of this formula, one from our own calculations in space group P-62m."]}, "run_times": {"this_property": ["Our DFT code, r²SCAN single point with Bader charges (12 atoms, 480 k-points): 79 s on 4 vCPUs (AMD EPYC)."]}}